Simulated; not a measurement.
{"formula": "K7BaY2B15O30", "space_group": "R32", "property": "band gap", "method": {"name": "HSE06, without phonons or spin–orbit coupling, but for the values that name the coupling", "program": "dft"}, "notes": ["Coordinates of k are in the reciprocal axes of the conventional cell."], "structure": {"cell": {"a": 13.005, "c": 15.849}, "sites": [["K", "3a", 0, 0, 0], ["K", "9d", 0.4888, 0, 0], ["K", "9e", 0.4656, 0, 0.5], ["Ba", "3b", 0, 0, 0.5], ["Y", "6c", 0, 0, 0.2685], ["B", "9d", 0.7484, 0, 0], ["B", "18f", 0.0795, 0.544, 0.2874], ["B", "18f", 0.1006, 0.8711, 0.1297], ["O", "18f", 0.005, 0.8167, 0.0756], ["O", "18f", 0.0082, 0.4746, 0.2203], ["O", "18f", 0.0364, 0.5974, 0.3406], ["O", "18f", 0.0367, 0.1455, 0.6314], ["O", "18f", 0.0639, 0.1671, 0.1955]], "relaxed_in": "r²SCAN", "starting_structure": "a measured one from the Crystallography Open Database"}, "values": {"band_gap_eV": 6.18, "gap_type": "indirect", "valence_top_at": "zone-boundary point k = (0.5, 0, 0.5)", "conduction_bottom_at": "Γ", "least_direct_gap_eV": 6.21, "least_direct_gap_at": "Γ", "band_gap_with_spin_orbit_eV": 6.18}, "ground_state": {"method": "r²SCAN", "program": "dft", "energy_above_hull_meV_per_atom": 4, "band_gap_eV": 5.02, "magnetic_order": "none"}, "notes_on_the_results": {"notes": ["Spin–orbit coupling doesn't change the gap in r²SCAN on this structure, and so is taken not to change HSE06's."], "on_the_method": {"known_error": "In our tests on 19 crystals other than halides to which it gave over 6 eV, HSE06 missed the measured gap, mostly an edge of absorption, by 0.65 eV on average, and was usually too narrow."}}, "run_times": {"this_property": ["HSE06 single point (55 atoms, 2×2×2 k-mesh): 24 s on 16 vCPUs (AMD EPYC).", "r²SCAN+SOC single point with band energies (55 atoms, 3×3×3 k-mesh, with a search for the band edges over many further k-points): 3.1 min on 16 vCPUs (AMD EPYC).", "Together these used 57 vCPU-minutes.", "Of these, the runs added for a study of the band edges with spin–orbit coupling (methods run: r²SCAN+SOC) used 50 vCPU-minutes.", "A calculation may also rest on runs that weren't added for it."]}}